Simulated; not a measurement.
{"formula": "AgAl", "space_group": "P-6m2", "property": "orbital make-up of the electronic states", "method": {"name": "r²SCAN, with Löwdin's projections of the states", "program": "our DFT code", "known_error": "In our tests on 61 crystals, our DFT code and VASP agreed within 0.05 eV on a centre and 1 point on a share nine times in ten, but another choice of orbitals often changes a share by 10 to 60% of itself, and typically moves a centre by 0.1 eV, or by 0.3 for an early metal's d and 0.7 for a metal's p."}, "notes": ["Our DFT code projects the states on free atoms' orbitals, made orthogonal by Löwdin's method, and our own script averages over energy, so counts and shares are approximate.", "A shell's centre is the mean energy of the middle 80% of its filled states, over all its element's atoms, and its marks are the means around their 10% and 90% points. Its count includes its share of the bonds, so a formally empty shell has one too.", "Energies are from the Fermi level, and states are counted down to −12 eV, or −17 for Al 3p. A shell may have gaps between its marks, so its centre is a mean and needn't be a level. Weight in a distant band can pull a mark far out, and the centre too.", "Densities of states are of both spins, and are converged to about 5%, except beside narrow peaks and in dips. Those at the Fermi level are averaged over about 0.1 eV, so beside a steep edge they take in its tail."], "caution": "Some of these results are doubtful; see the notes after them.", "structure": {"cell": {"a": 2.926, "c": 4.428}, "sites": [["Ag", "1a", 0, 0, 0], ["Al", "1d", "1/3", "2/3", 0.5]], "relaxed_in": "r²SCAN", "starting_structure": "a calculated one from the Materials Project"}, "values": {"filled_shells": {"Ag 4d": {"electrons_per_atom": 9.8, "centre_eV": -5.98, "lower_mark_eV": -7.2, "upper_mark_eV": -4.5}, "Al 3p": {"electrons_per_atom": 2.4, "centre_eV": -4.31, "lower_mark_eV": -8.3, "upper_mark_eV": -0.9}}, "states_at_the_fermi_level_per_eV_per_atom": 0.22, "mean_states_per_eV_per_atom_in_ranges_from_the_fermi_level": {"−1.5 to 0 eV": 0.24, "−0.3 to 0 eV": 0.2, "0 to 0.3 eV": 0.23, "0 to 1.5 eV": 0.33}, "shares_at_the_fermi_level_percent": {"Al 3p": 49, "Ag 4d": 11, "the rest": 40}, "states_at_the_fermi_level_per_eV_per_atom_of_its_element": {"Ag 4d": 0.047, "Al 3p": 0.22}}, "ground_state": {"method": "r²SCAN", "program": "our DFT code", "energy_above_hull_meV_per_atom": 22, "magnetic_order": "none"}, "notes_on_the_results": {"notes": ["Within 1.5 eV of the Fermi level the density of states, per eV and atom and averaged over about 0.1 eV, is highest (0.38) at +0.65 eV. Within 1.5 eV of the Fermi level it is lowest (0.20) at −0.05 eV.", "The rest of the states lies in shells that aren't named, such as most elements' outer s, or in no orbital, as between the atoms. At the Fermi level it is so large that the named shells are a poor description. Most metals' empty p shells aren't projected on, so their neighbours' counts and shares take in part of that weight.", "The remaining notes are on the crystal's structure and ground state.", "Another structure of this formula, one from Alexandria in space group Pmmn, lies 22 meV per atom below the crystal."]}, "run_times": {"this_property": ["Our DFT code, r²SCAN single point with density of states (2 atoms, 1,568 k-points, 10,140-point k-mesh for the density of states): 20 s on 4 vCPUs (Intel Xeon)."]}}